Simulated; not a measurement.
{"formula": "BaMo4O8(PO4)2", "space_group": "I-42m", "property": "point defect", "of": {"defect": "Y on Ba's site"}, "method": {"name": "HSE06 supercell at one k-point, with the atoms held where r²SCAN left them after a search in PBEsol, and corrected for its size", "program": "VASP 6.6.1, with our DFT code for the band gap and the permittivities, and pydefect 0.10.1 for the correction"}, "notes": ["Charges from +1 to −3 were calculated, in a supercell of 92 atoms whose images lie 10.6 Å apart. There, at one mean-value k-point, away from Γ, VASP relaxed 20 defect structures with PBEsol, and then, with r²SCAN, the best at each charge that the defect held. A relaxation stops, often at its first step in the second functional, once it is predicted to gain under 4 meV more in the first or 8 meV in the second, and that gain is counted. One that runs out of steps may have up to 50 meV left. The size correction (after Kumagai and Oba) uses a static permittivity of 7.6 to 9.0 by axis.", "Only the nearest neighbours are listed, so longer bonds may be left out.", "The remaining notes are on the crystal's structure and ground state.", "The gap in r²SCAN is typically 20 to 30% too narrow, by our tests."], "caution": "Some of these results are doubtful; see the notes after them.", "structure": {"cell": {"a": 7.475, "c": 11.254}, "sites": [["Ba", "2a", 0, 0, 0], ["Mo", "8i", 0.1219, 0.1219, 0.3697], ["P", "4c", 0, 0.5, 0], ["O", "8i", 0.1291, 0.1291, 0.5865], ["O", "8i", 0.1411, 0.1411, 0.2211], ["O", "16j", 0.1144, 0.3744, 0.9222]], "relaxed_in": "r²SCAN", "starting_structure": "a measured one from the Crystallography Open Database"}, "values": {"host_band_gap_eV": 3.21, "stable_charges": [1, 0, -1], "further_charges_may_be_stable": true, "transition_levels": [{"charges": "+1/0", "above_valence_band_eV": 2.08, "below_conduction_band_eV": 1.13}, {"charges": "0/-1", "above_valence_band_eV": 2.85, "below_conduction_band_eV": 0.36}]}, "ground_state": {"method": "r²SCAN", "program": "our DFT code", "energy_above_hull_meV_per_atom": 0, "magnetic_order": "none"}, "notes_on_the_results": {"notes": ["VASP then ran HSE06 on four of the defect's structures and on the perfect cell, with the atoms held. Those are the states that were stable in r²SCAN or might become so, and the hybrid hasn't tested any other charge. The valence-band top is the perfect cell's highest level, moved by r²SCAN's step from its k-point to the true top, and the gap of 3.2 eV is HSE06's by our DFT code.", "As the Fermi level rises through the gap, the defect's charge goes from +1 to 0, then −1. (+1/0) lies 2.08 eV above the valence-band top and 1.13 eV below the conduction-band bottom. (0/−1) lies 2.85 eV above the valence-band top and 0.36 eV below the conduction-band bottom.", "Counting from the valence-band top, the study from r²SCAN's energies, in the same gap, has (+1/0) at 1.64 eV. That study's energy at a charge of 0 isn't plain r²SCAN's, whose self-interaction tends to spread a carrier. The trapped electron's energy is taken from its orbital, as calculated in the same structure without that carrier.", "At a charge of +1, it has 6 O at 2.17 to 2.57 Å, where Ba had 12 O at 2.90 to 3.05 Å (of which 7 O are now 3.37 to 4.30 Å away), and lies 1.3 Å off the site. At a charge of 0, with one unpaired electron and 74% of the atoms' spin on one Mo, it has 5 O at 2.03 to 2.50 Å, where Ba had 12 O at 2.90 to 3.05 Å (of which 7 O are now 3.20 to 4.25 Å away), and lies 1.3 Å off the site. At a charge of −1, it has 6 O at 2.11 to 3.21 Å, where Ba had 12 O at 2.90 to 3.05 Å (of which 6 O are now 3.31 to 4.06 Å away), and lies 1.0 Å off the site.", "At a charge of 0, HSE06 leaves a force of 1.3 eV/Å, net of any in the perfect cell, on an atom, so that state might gain up to some tenths of an eV by relaxing. With self-interaction taken out, the study in r²SCAN traps an electron 1.57 eV from the conduction-band bottom, at a charge of 0. Methods can differ by half an eV or more on such a carrier, even on one structure.", "No starting structure put a second electron into the first one's distortion, so a state with two may lie lower than any here, which would deepen its level or add one.", "In the study in r²SCAN, the last electron at a charge of −1 is bound hardly more deeply, if at all, than one that traps itself in the perfect crystal, which gains 0.57 eV with its self-interaction avoided. So it may belong or pass to the host, and that charge may not be stable. In such a compound of Mo, HSE06's gap may be too wide as well as too narrow, and the levels' depths err with it."], "on_the_method": {"known_error": "Twenty donors' levels were 0.13 eV from measured ones on average, but the eight deeper than 0.1 eV were 0.3 off and the worst 1.2."}}, "run_times": {"this_property": ["Our DFT code, r²SCAN single point (23 atoms, 3×3×3 k-mesh): 10 s on 4 vCPUs (AMD EPYC).", "Our DFT code, HSE06 single point with band energies (23 atoms, 3×3×3 k-mesh, bands at 5 k-points): 2.1 min on 16 vCPUs (AMD EPYC).", "Our DFT code, r²SCAN single point with band energies (23 atoms, 75 k-points, bands at 4 k-points): 17 s on 4 vCPUs (AMD EPYC).", "Our DFT code, r²SCAN DFPT Γ-point phonons, permittivity and Born charges with their ground state (23 atoms, 75 k-points, further k-points of its own for the field's response): 71 s on 16 vCPUs (AMD EPYC).", "pydefect, finite-size charge corrections, 35 runs: 2 to 4 s each on 4 vCPUs (AMD EPYC), summing to 97 s.", "Its runs, timed or not, include those on the perfect crystal, and the semilocal search for the defect's structures."]}}